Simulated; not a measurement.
{"property": "formation energy and charge levels of a defect in a 2D semiconductor or insulator", "host": "monolayer MoS₂ (2H)", "formula": "MoS2", "defect": "In on a site of Mo", "symbol": "In_Mo", "series": ["Atoms on a site of Mo, in monolayer MoS₂, with what is put in changing", "Monolayers with In on the site of a cation, with the host changing"], "method": "Plane-wave PAW DFT in our DFT code, on a free-standing monolayer that repeats only in its plane, with no symmetry and no vibrations. r²SCAN+rVV10 made 62 rough relaxations in a cell of 48 sites at one k-point, from different sites, remade bonds, random moves and net spins, and from the lowest neutral shapes among 120 relaxations in the learned potential PET-MAD and in another. r²SCAN+rVV10 relaxed the lowest few at each charge in the main cell of 108 sites at Γ, and HSE06, which has no dispersion here, relaxed the lowest few of those, and each charge's shape at the next. r²SCAN+rVV10 also tried HSE06's lowest. rev-vdW-DF2 relaxed only r²SCAN+rVV10's lowest, or failing that HSE06's. Each of these three functionals has its own lattice, which is held. Forces were brought under 0.025 eV/Å. The charges from −2 to +2 were tried. The screened hybrid is a single point on HSE06's structure. It is r²SCAN with a share of exact exchange that follows the sheet's calculated screening, from 6% at short range to 100% at long range. Spin–orbit coupling is only in the values that name it, which are single points with any moment along the normal. Each listed charge's lowest state in the main cell was tested by our DFT code's search for lower electronic states. A charged cell is corrected to a lone defect by our own form of the dielectric-slab correction (after Komsa and others, Phys. Rev. X 4, 031044), with r²SCAN+rVV10's static polarisabilities and the far atoms' potentials. The large cell has 243 sites.", "lab_check_and_known_error": "This kind missed its lab check for levels, sites and ionisation energies, and passed it for the type of doping. The levels were measured by tunnelling in Mo and W dichalcogenides on substrates, while these sheets are free, and are themselves uncertain by 0.1 to 0.35 eV. With spin–orbit shifts added, HSE06's one-electron levels missed 21 measured depths by 0.30 eV on average (14% of the gap, against a mark of 10%), mostly by being shallower, and ordered 87% of clearly different pairs rightly. Its charge transition levels missed 12 by 0.29 eV (15%), the screened hybrid's by 0.27 (14%), and both ordered only 55% rightly. HSE06 had the measured type of doping in 24 of 26 cases, and the site, shape or spin in 10 of 14, some of them measured on thicker crystals, and two hosts' ionisation energies missed by 3% on average. Before doubtful measurements were set aside those were 25 of 29, 10 of 15 and, for three hosts, 6%. No formation energy was checked against a measurement. In r²SCAN+rVV10, and mostly in Mo and W dichalcogenides, a cell about twice as large moved formation energies and levels by 0.02 eV on average (under 1% of the mean energy or gap), though a shallow carrier's can move by 0.2. In that functional VASP repeated 49 formation energies to 0.02 eV on average (0.7% of their mean size), and 99 levels to under 0.01 eV (0.3% of the gap). In 59 cases from across this kind, a search with three times the starts found an HSE06 state that was over 0.1 eV lower (4% of a typical gap) at 10 of 195 charges, by up to 0.85 eV, though at none in a Mo or W dichalcogenide.", "definitions": "A defect counts as named while its guests stay near their sites and no other atom leaves its own by most of a bond. Other defects of the same atoms, such as swaps, weren't searched in full. Charge transition levels are thermodynamic, between the lowest shapes and spins found at each charge, and include the weakly screened energy of charging a sheet in vacuum. Of the band gaps, only the screened hybrid's and G₀W₀'s have that energy too, so a level just beyond another method's edge (a negative depth) can be inside a free sheet's gap. The screened hybrid's depths can be a few tenths of an eV too large, as its gap is mostly wider than G₀W₀'s and lacks spin–orbit coupling. A substrate or a dielectric would narrow the gap, and make donors and acceptors shallower. A carrier spreads over the cell if its mean weight on the outer half of the atoms is over 60% of that on all. A charge that is only such a carrier isn't counted, and a method that doesn't hold a charge has no value for its levels. A defect that is positive at mid-gap acts as a donor, and one that is negative as an acceptor, while a neutral one may still be a deep trap. There two charges are given where a level lies within 0.1 eV, and a neutral defect's spread carrier counts as given up. The screening length is 2π times the in-plane polarisability. One-electron levels are Kohn–Sham eigenvalues above that method's valence band, aligned by the far atoms with no charge correction. They're among the ten bands on either side of the last filled one, less those that spread over the cell. Without spin or spin–orbit coupling each holds two electrons. HSE06's solid reservoirs have r²SCAN+rVV10's cells, which are scaled to its own minimum unless they hold layers, chains or molecules. In a limit that is rich in one of the host's elements, the monolayer sets the other's, and no further compound is considered. A method in which the monolayer is unstable against its elements has no such limits. Heights count from the bent sheet, and nearest atoms are in Å from the defect's middle, with z along the normal. Moments are Hirshfeld's. A small v is a vacancy.", "notes": ["In_Mo(+1) is counted, in r²SCAN+rVV10 and the runs that start from it, with a net spin of 2 μB.", "In_Mo(+1) has another spin within 0.05 eV in HSE06, so its spin is undecided.", "In_Mo(+1) has opposed moments in HSE06, which favours them, so it may be a broken-symmetry stand-in for the true spin state. Its largest moment is 0.4 μB there, and 0.4 in r²SCAN+rVV10.", "In_Mo(0) has another spin within 0.05 eV in HSE06, so its spin is undecided.", "In_Mo(-1) has another spin within 0.05 eV in HSE06, so its spin is undecided.", "In_Mo(-1) has opposed moments in HSE06, which favours them, so it may be a broken-symmetry stand-in for the true spin state. Its largest moment is 0.5 μB there, and 0.4 in r²SCAN+rVV10.", "In HSE06 the level to the charge +2 lies well inside the valence band, and isn't listed."], "host_values": {"lattice_constants_Å": {"HSE06": [3.15], "r²SCAN+rVV10": [3.172], "rev-vdW-DF2": [3.17]}, "bonds_in_HSE06_Å": {"Mo–S": [2.39]}, "band_gap_eV": {"HSE06": 2.22, "screened hybrid": 2.75, "r²SCAN+rVV10": 1.77, "rev-vdW-DF2": 1.73, "r²SCAN+rVV10 with spin–orbit coupling": 1.73, "G₀W₀ from r²SCAN, on HSE06's structure": 2.49}, "valence_band_from_the_vacuum_eV": {"HSE06": -6.38, "screened hybrid": -6.66, "r²SCAN+rVV10": -6.16, "rev-vdW-DF2": -6.16, "r²SCAN+rVV10 with spin–orbit coupling": -6.12}, "static_screening_length_in_r²SCAN+rVV10_Å": 42.2, "formation_energy_eV_per_formula_unit": {"HSE06": -2.92, "r²SCAN+rVV10": -2.78, "rev-vdW-DF2": -2.68}}, "formation_energy_when_neutral_eV": {"from solid In (I4/mmm) and bcc Mo": {"HSE06": 5.67, "r²SCAN+rVV10": 5.13, "rev-vdW-DF2": 5.48, "r²SCAN+rVV10 in the large cell": 5.13}, "on the two limits": "They are lower bounds, since a guest's own compounds with the host's elements may form first, which can raise them by several eV.", "Mo-rich, with In from solid In (I4/mmm)": {"HSE06": 5.67, "r²SCAN+rVV10": 5.13, "rev-vdW-DF2": 5.48}, "S-rich, with In from solid In (I4/mmm)": {"HSE06": 2.74, "r²SCAN+rVV10": 2.36, "rev-vdW-DF2": 2.81}}, "charge_with_the_Fermi_level_at_mid_gap": {"HSE06": "0", "screened hybrid": "0", "r²SCAN+rVV10": "0", "rev-vdW-DF2": "0"}, "charges_stable_within_the_gap": {"HSE06": [1, 0, -1], "screened hybrid": [1, 0, -1, -2]}, "charge_transition_levels": [{"transition": "(+1/0)", "caution": "Some of these results are doubtful; see the notes after them.", "from_the_vacuum_eV": {"HSE06": -6.22, "screened hybrid": -6.21, "r²SCAN+rVV10": -6.18, "rev-vdW-DF2": -6.09, "r²SCAN+rVV10 with spin–orbit coupling": -6.18, "r²SCAN+rVV10 in the large cell": -6.17}, "above_the_valence_band_eV": {"HSE06": 0.16, "screened hybrid": 0.45, "r²SCAN+rVV10": -0.02, "rev-vdW-DF2": 0.07, "r²SCAN+rVV10 with spin–orbit coupling": -0.05, "r²SCAN+rVV10 in the large cell": -0.01}, "below_the_conduction_band_eV": {"HSE06": 2.06, "screened hybrid": 2.3, "r²SCAN+rVV10": 1.79, "rev-vdW-DF2": 1.65, "r²SCAN+rVV10 with spin–orbit coupling": 1.78, "r²SCAN+rVV10 in the large cell": 1.77}, "notes_on_the_results": {"caution": ["At the charge +1, r²SCAN+rVV10 has another shape or spin than HSE06, and rev-vdW-DF2 starts from that."]}}, {"transition": "(0/-1)", "from_the_vacuum_eV": {"HSE06": -5.01, "screened hybrid": -5.02, "r²SCAN+rVV10": -5.05, "rev-vdW-DF2": -5.17, "r²SCAN+rVV10 with spin–orbit coupling": -5.05, "r²SCAN+rVV10 in the large cell": -5.09}, "above_the_valence_band_eV": {"HSE06": 1.37, "screened hybrid": 1.64, "r²SCAN+rVV10": 1.11, "rev-vdW-DF2": 0.99, "r²SCAN+rVV10 with spin–orbit coupling": 1.07, "r²SCAN+rVV10 in the large cell": 1.07}, "below_the_conduction_band_eV": {"HSE06": 0.86, "screened hybrid": 1.11, "r²SCAN+rVV10": 0.66, "rev-vdW-DF2": 0.74, "r²SCAN+rVV10 with spin–orbit coupling": 0.66, "r²SCAN+rVV10 in the large cell": 0.69}}, {"transition": "(-1/-2)", "from_the_vacuum_eV": {"HSE06": -4.08, "screened hybrid": -4.08, "r²SCAN+rVV10": -4.11, "rev-vdW-DF2": -4.2, "r²SCAN+rVV10 with spin–orbit coupling": -4.1, "r²SCAN+rVV10 in the large cell": -4.13}, "above_the_valence_band_eV": {"HSE06": 2.3, "screened hybrid": 2.58, "r²SCAN+rVV10": 2.05, "rev-vdW-DF2": 1.96, "r²SCAN+rVV10 with spin–orbit coupling": 2.02, "r²SCAN+rVV10 in the large cell": 2.03}, "below_the_conduction_band_eV": {"HSE06": -0.08, "screened hybrid": 0.17, "r²SCAN+rVV10": -0.29, "rev-vdW-DF2": -0.23, "r²SCAN+rVV10 with spin–orbit coupling": -0.29, "r²SCAN+rVV10 in the large cell": -0.26}}], "agreement_of_the_methods": "HSE06, r²SCAN+rVV10 and rev-vdW-DF2 agree on the sign of the formation energy from the elements, and span 0.54 eV, or 10% of the largest. HSE06, screened hybrid, r²SCAN+rVV10 and rev-vdW-DF2 agree on its charge at mid-gap. From the vacuum, the 4 functionals' (+1/0) levels span 0.13 eV, or 6% of HSE06's gap. From the vacuum, the 4 functionals' (0/-1) levels span 0.16 eV, or 7% of HSE06's gap. From the vacuum, the 4 functionals' (-1/-2) levels span 0.12 eV, or 5% of HSE06's gap.", "states": [{"charge": 1, "method": "HSE06", "net_spin_μB": 0, "structure": "One In lies on a site of Mo, with 6 S at 2.55 (×2) and 2.58 (×4) Å and 6 Mo at 3.26 (×4) and 3.28 (×2) Å.", "largest_moments_μB": ["Mo 0.40", "Mo -0.40", "Mo -0.35", "Mo 0.35"], "Bader_charges_e": ["In +1.35"], "one_electron_levels_in_the_gap_eV": {"HSE06": ["0.13: up, filled, 66% on Mo, 32% on S", "0.82: up, empty, 62% on Mo, 35% on S", "1.23: up, empty, 66% on Mo, 30% on S", "2.08: up, empty, 75% on Mo, 24% on S", "0.13: down, filled, 66% on Mo, 32% on S", "0.82: down, empty, 62% on Mo, 35% on S", "1.23: down, empty, 66% on Mo, 30% on S", "2.08: down, empty, 75% on Mo, 24% on S"], "r²SCAN+rVV10 with spin–orbit coupling": ["0.06: filled", "0.16: filled", "0.34: empty", "0.43: empty", "0.59: empty", "0.84: empty", "1.44: empty"]}, "charge_correction_eV": 0.73, "nearest_atoms": ["In 0.00 0.00 -0.01", "S 1.73 -1.00 1.59", "S 1.73 -1.00 -1.59", "S 0.02 2.04 -1.59", "S -1.76 -1.03 -1.59", "S 0.02 2.03 1.59", "S -1.75 -1.03 1.59", "Mo 1.65 -2.81 0.00", "Mo 3.26 -0.03 0.00", "Mo -1.55 2.86 0.00", "Mo -3.25 -0.09 0.00", "Mo 1.64 2.84 0.00", "Mo -1.64 -2.84 0.00"], "next_states_found": [{"higher_by_eV": {"HSE06": 0.0}, "net_spin_μB": 2, "structure": "One In lies on a site of Mo, with 6 S at 2.55 (×2) and 2.58 (×4) Å and 6 Mo at 3.25 (×4) and 3.28 (×2) Å."}]}, {"charge": 0, "method": "HSE06", "net_spin_μB": 3, "structure": "One In lies on a site of Mo, with 6 S at 2.56 Å and 6 Mo at 3.27 Å.", "largest_moments_μB": ["Mo 0.40", "Mo 0.40", "Mo 0.40", "Mo 0.40", "Mo 0.40", "Mo 0.40", "In 0.10"], "Bader_charges_e": ["In +1.37"], "one_electron_levels_in_the_gap_eV": {"HSE06": ["0.20 (×2): up, filled, 64% on Mo, 34% on S", "0.30: up, filled, 66% on Mo, 30% on S", "1.91: up, empty, 74% on Mo, 26% on S", "1.30 (×2): down, empty, 62% on Mo, 35% on S", "1.61: down, empty, 69% on Mo, 27% on S"], "r²SCAN+rVV10 with spin–orbit coupling": ["0.13: filled", "0.22: filled", "0.29: filled", "0.78: empty", "0.83: empty", "1.04: empty", "1.48: empty"]}, "nearest_atoms": ["In 0.00 0.00 -0.01", "S 0.00 2.01 1.59", "S 1.74 -1.00 1.59", "S 0.00 2.01 -1.59", "S -1.74 -1.00 1.59", "S -1.74 -1.01 -1.59", "S 1.74 -1.01 -1.59", "Mo 3.27 -0.04 0.00", "Mo 1.60 2.85 0.00", "Mo -3.27 -0.04 0.00", "Mo -1.66 -2.81 0.00", "Mo -1.60 2.85 0.00", "Mo 1.67 -2.81 0.00"], "next_states_found": [{"higher_by_eV": {"HSE06": 0.01}, "net_spin_μB": 1, "structure": "One In lies on a site of Mo, with 6 S at 2.56 Å and 6 Mo at 3.26 Å. Its moments are opposed (a broken-symmetry state), so this isn't a true gap between multiplets."}]}, {"charge": -1, "method": "HSE06", "net_spin_μB": 0, "structure": "One In lies on a site of Mo, with 6 S at 2.55 (×4) and 2.58 (×2) Å and 6 Mo at 3.23 (×2), 3.25 (×2) and 3.29 (×2) Å.", "largest_moments_μB": ["Mo 0.46", "Mo -0.46", "Mo -0.29", "Mo 0.29", "Mo 0.17", "Mo -0.17"], "Bader_charges_e": ["In +1.40"], "one_electron_levels_in_the_gap_eV": {"HSE06": ["0.42: up, filled, 61% on Mo, 36% on S", "0.69: up, filled, 63% on Mo, 35% on S", "1.53: up, empty, 66% on Mo, 31% on S", "0.41: down, filled, 61% on Mo, 36% on S", "0.69: down, filled, 63% on Mo, 35% on S", "1.53: down, empty, 66% on Mo, 31% on S"], "r²SCAN+rVV10 with spin–orbit coupling": ["0.40: filled", "0.47: filled", "0.54: filled", "0.67: filled", "0.99: empty", "1.05: empty"]}, "charge_correction_eV": 0.78, "nearest_atoms": ["In 0.00 0.00 0.00", "S -0.02 1.99 -1.59", "S 1.71 -1.02 1.59", "S 1.71 -1.02 -1.59", "S -0.02 1.99 1.59", "S -1.77 -1.02 1.58", "S -1.77 -1.02 -1.58", "Mo 3.23 0.00 0.00", "Mo 1.61 2.80 0.00", "Mo -1.60 2.83 0.00", "Mo 1.65 -2.80 0.00", "Mo -3.29 -0.06 0.00", "Mo -1.70 -2.82 0.00"], "next_states_found": [{"higher_by_eV": {"HSE06": 0.01}, "net_spin_μB": 2, "structure": "One In lies on a site of Mo, with 6 S at 2.54 (×4) and 2.58 (×2) Å and 6 Mo at 3.24 (×3), 3.26 and 3.29 (×2) Å."}]}, {"charge": -2, "method": "HSE06", "net_spin_μB": 1, "structure": "One In lies on a site of Mo, with 6 S at 2.52 (×2) and 2.57 (×4) Å and 6 Mo at 3.23 (×2) and 3.28 (×4) Å.", "largest_moments_μB": ["Mo 0.39", "Mo 0.39", "Mo 0.08", "Mo 0.08", "Mo -0.06", "Mo -0.06", "Mo 0.06"], "Bader_charges_e": ["In +1.41"], "one_electron_levels_in_the_gap_eV": {"HSE06": ["0.55: up, filled, 60% on Mo, 38% on S", "0.74: up, filled, 62% on Mo, 35% on S", "0.98: up, filled, 66% on Mo, 31% on S", "0.03: down, filled, 88% on S, 8% on Mo", "0.84: down, filled, 61% on Mo, 37% on S", "0.93: down, filled, 64% on Mo, 33% on S", "1.67: down, empty, 66% on Mo, 31% on S"], "r²SCAN+rVV10 with spin–orbit coupling": ["0.02 (×2): filled", "0.55: filled", "0.70: filled", "0.80: filled", "0.89 (×2): filled", "1.14: empty"]}, "charge_correction_eV": 3.09, "nearest_atoms": ["In 0.00 0.00 0.00", "S 1.69 -0.98 1.60", "S 1.69 -0.98 -1.60", "S -0.01 2.02 1.58", "S -0.01 2.02 -1.58", "S -1.76 -1.00 1.58", "S -1.76 -1.00 -1.58", "Mo 1.61 -2.81 0.00", "Mo 3.23 0.01 0.00", "Mo -1.59 2.87 0.00", "Mo -3.28 -0.06 0.00", "Mo 1.62 2.85 0.00", "Mo -1.66 -2.83 0.00"]}], "lowest_neutral_shapes_of_the_search": [{"method": "r²SCAN+rVV10, roughly, in the small cell", "above_the_lowest_eV": 0.0, "net_spin_μB": 1, "structure": "One In lies on a site of Mo, with 6 S at 2.57 Å and 6 Mo at 3.26 Å."}, {"method": "r²SCAN+rVV10, roughly, in the small cell", "above_the_lowest_eV": 2.05, "net_spin_μB": 1, "structure": "One In lies 0.64 Å sideways from a site of Mo, with 6 S at 2.48 (×3), 2.49, 2.61 and 2.63 Å and 4 Mo at 2.77 (×2), 3.34 and 3.38 Å. Of the host's atoms, these have drawn together: S–S from 3.11 to 2.14 Å."}], "run_times": ["r²SCAN+rVV10 single point in our DFT code (48 atoms): 16 s on 4 vCPUs (AMD EPYC).", "r²SCAN+rVV10 rough relaxations of the search, up to eight in turn, in our DFT code, 17 runs (48 atoms): 32 to 1,996 s each on 4 vCPUs (AMD EPYC, Intel Xeon).", "relaxations with a learned potential, and not DFT (48 atoms): 13 s on one shared H100.", "relaxations with the learned potential PET-MAD, and not DFT (48 atoms): 75 s on 16 vCPUs (Intel Xeon).", "r²SCAN+rVV10 single point in our DFT code, 7 runs (108 atoms): 25 to 193 s each on 16 vCPUs (AMD EPYC, Intel Xeon).", "r²SCAN+rVV10 relaxation in our DFT code, 8 runs (108 atoms): 31 to 249 s each on 16 vCPUs (AMD EPYC, Intel Xeon).", "HSE06 single point in our DFT code (108 atoms): 13 s on one H200.", "HSE06 relaxation in our DFT code, 7 runs (108 atoms): 10 to 25 s each on one H200.", "HSE06 relaxation in our DFT code, 3 runs (108 atoms): 146 to 531 s each on 16 vCPUs (AMD EPYC, Intel Xeon).", "HSE06 relaxation in our DFT code (108 atoms): 20 s on one H100.", "HSE06 search for a lower electronic state in our DFT code (108 atoms): 1,515 s on 32 vCPUs (Intel Xeon).", "r²SCAN+rVV10 search for a lower electronic state in our DFT code, 7 runs (108 atoms): 149 to 3,312 s each on 16 vCPUs (AMD EPYC, Intel Xeon).", "screened hybrid single point in our DFT code (108 atoms): 22 s on one H200.", "screened hybrid single point with a search for a lower electronic state in our DFT code (108 atoms): 77 s on one H100.", "rev-vdW-DF2 single point in our DFT code (108 atoms): 21 s on 16 vCPUs (AMD EPYC).", "rev-vdW-DF2 relaxation with a search for a lower electronic state in our DFT code, 5 runs (108 atoms): 103 to 385 s each on 16 vCPUs (AMD EPYC, Intel Xeon).", "r²SCAN+rVV10 spin–orbit single point in our DFT code (108 atoms): 10 s on one H200.", "r²SCAN+rVV10 spin–orbit single point with a search for a lower electronic state in our DFT code, 2 runs (108 atoms): 34 s each on one H100.", "r²SCAN+rVV10 single point in our DFT code (243 atoms): 14 s on one H200.", "r²SCAN+rVV10 relaxation in our DFT code, 2 runs (243 atoms): 21 to 30 s each on one H100.", "HSE06 search for a lower electronic state in our DFT code, 4 runs (108 atoms): 28 to 40 s each on one H200.", "screened hybrid single point with a search for a lower electronic state in our DFT code, 4 runs (108 atoms): 60 to 75 s each on one H200.", "r²SCAN+rVV10 spin–orbit single point with a search for a lower electronic state in our DFT code, 3 runs (108 atoms): 27 to 30 s each on one H200.", "r²SCAN+rVV10 relaxation in our DFT code, 3 runs (243 atoms): 21 to 25 s each on one H200."]}